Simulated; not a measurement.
{"title": "B(C₂H₅)₃(g) → B(C₂H₅)₂* + C₂H₅*, at two bonded surface atoms (bare Ga and bare N) on GaN(10-10)", "sort": "dissociative adsorption", "process": "epitaxy on GaN from the vapour, or its doping, pretreatment or contamination", "equation": "B(C₂H₅)₃(g) → B(C₂H₅)₂* + C₂H₅*", "surface": "GaN(10-10): the unreconstructed m-plane. It is clean. The site is two bonded surface atoms (Ga and N), which are bare. In the equation, * marks a group on the surface.", "molecules": ["triethylborane"], "series": [{"series": "dissociative adsorption, as the reaction changes (crystal: GaN; face: (10-10); cover of the other sites: none; at two bonded surface atoms (bare Ga and bare N))", "what_changes": "the reaction", "here": "B(C₂H₅)₃(g) → B(C₂H₅)₂* + C₂H₅*"}, {"series": "dissociative adsorption, as the face changes (reaction: B(C₂H₅)₃(g) → B(C₂H₅)₂* + C₂H₅*; crystal: GaN; cover of the other sites: none)", "what_changes": "the face", "here": "(10-10), at two bonded surface atoms (bare Ga and bare N)"}, {"series": "dissociative adsorption, as the crystal changes (reaction: B(C₂H₅)₃(g) → B(C₂H₅)₂* + C₂H₅*; face: (10-10); cover of the other sites: none; site: two bonded surface atoms)", "what_changes": "the crystal", "here": "GaN, at two bonded surface atoms (bare Ga and bare N)"}, {"series": "dissociative adsorption, as the site changes (reaction: B(C₂H₅)₃(g) → B(C₂H₅)₂* + C₂H₅*; crystal: GaN; face: (10-10); cover of the other sites: none)", "what_changes": "the site", "here": "at two bonded surface atoms (bare Ga and bare N)"}], "method": {"slab": "The slab has 6 atomic layers, and was built at the bulk's r²SCAN+rVV10 lattice constants. Its lowest two layers are held, as is the underside's ending of H. The top's reconstruction and cover were chosen, and weren't tested against others. For this record DFT relaxed all but the 48 held atoms of the slab's 112 (Ga₄₈N₄₈H₁₆), in a periodic cell of 12.71 by 10.35 Å at 90° (1.32 nm²) that is 25 Å high.", "dft": "Plane-wave PAW DFT in our DFT code, with a cutoff of 510 eV (around which the plane waves fade out), a 2×2 mesh of k-points shifted from Γ by 0.5 and 0.5 of a step, Gaussian smearing of 0.02 eV and a dipole correction. Each gas is one molecule in a box, at the same cutoff. Structures were converged on r²SCAN+rVV10's own forces, to 0.03 eV/Å unless a doubt says otherwise, by our optimiser, in which a learned potential only chooses the next point. Each energy is then a single point with a search for lower electronic states, magnetic ones included. The values in HSE06-D3(BJ), rev-vdW-DF2, RPBE and ωB97M-V are such single points on r²SCAN+rVV10's structures, and not those methods' own minima or saddles. RPBE has no dispersion term, so can put a state that dispersion binds, as it does a large adsorbed molecule, far too high.", "search": "Paths were searched with the potential PET-MAD (PET-MAD-S 1.6, learned from r²SCAN without spin), with D3(BJ) added. From 2 choices of reacting atoms it relaxed 112 poses with the bonds half made, tried to climb from 16 of them to saddles, and drove the bonds from 10 other starts, and found 19 paths, repeats included. The choices were of these sorts: B(C₂H₅)₂ goes to the Ga atom and C₂H₅ to the N atom; B(C₂H₅)₂ goes to the N atom and C₂H₅ to the Ga atom. 2 of the lowest paths were then tried in DFT. The record gives one that runs downhill from the gas if there is one, and otherwise the lowest, preferring those without side reactions. A lower path, or another reaction altogether, may exist. Any barrier between the gas and the path's start wasn't searched for in DFT.", "warnings": "The optimiser's points go through the program's interface for dynamics, which can warn of a trajectory's energy whenever the search jumps to an unrelated structure. A real change of electronic state at a given structure shows against its single point, and is then listed as a doubt."}, "known_errors": ["This sort of step missed our check against measurements. Against 3 measured activation energies of hydrides' and HCl's sticking on Si(001) and Ge(001), with zero-point terms added and the lowest of our mechanisms for each, r²SCAN+rVV10 was off by 0.33 eV on average (98% of their mean size), and too low in each. On the same structures the error was 0.26 eV (77%) in HSE06-D3(BJ), 0.21 eV (62%) in rev-vdW-DF2, 0.19 eV (57%) in RPBE. An apparent activation energy of sticking is only a rough measure of the saddle's energy from the gas.", "In 94 random steps of this kind, a second search with two to four times the tries found a path more than 0.1 eV lower, or one with no barrier, in 6, where barriers averaged 1.0 eV. Six slower ones hadn't ended, and neither search can find a mechanism that wasn't among its routes.", "On our structures, mostly of non-metals, VASP's single points repeated 133 of r²SCAN+rVV10's barriers to 0.008 eV on average (1% of their mean size), and 159 reaction energies to 0.012 eV (1%). A finer k-mesh moved such values by under 0.01 eV on average (under 1%), and by 0.17 eV at most.", "Energies are electronic ones, extrapolated to no smearing, with no zero-point, thermal or entropy terms and no spin–orbit coupling. They hold for this slab and coverage, and the slab's size wasn't varied for this case."], "reacting_bonds": {"site_and_mechanism": "B(C₂H₅)₂ goes to the N atom and C₂H₅ to the Ga atom", "bonds_to_form": ["B113–N6", "C114–Ga2"], "bonds_to_break": ["B113–C114"]}, "outcome": "No barrier was found along this path. DFT followed it downhill to the reacted state. It starts 0.35 eV below the reactants apart, with the gas's nearest atom 3.3 Å from one of the surface's. The gas can also stay whole, as the adsorbed complex, and the barrier from that is unknown.", "values": [{"quantity": "barrier from the path's start to its end", "definition": "No saddle was found, in r²SCAN+rVV10. The other methods didn't test that.", "eV": {"r²SCAN+rVV10": 0.0}}, {"quantity": "adsorption energy", "definition": "The energy of the adsorbed complex less that of the reactants apart. It's negative where the gas binds. In that state N6–B113 formed already, though none of the step's bonds has parted. Only places near the reacting sites were searched.", "eV": {"r²SCAN+rVV10": -1.64, "HSE06-D3(BJ)": -1.78, "rev-vdW-DF2": -1.42, "RPBE": 0.24, "ωB97M-V": -1.68}, "agreement": "The slab's 4 methods with dispersion agree on the sign, and span 0.36 eV, or 22% of r²SCAN+rVV10's value. RPBE, without dispersion, has the opposite sign to r²SCAN+rVV10."}, {"quantity": "reaction energy", "definition": "The energy of the path's end less that of the reactants apart. It's negative where the step releases energy. The product is the minimum in which this path ends, and may not be the lowest.", "eV": {"r²SCAN+rVV10": -2.73, "HSE06-D3(BJ)": -2.9, "rev-vdW-DF2": -2.46, "RPBE": -0.93, "ωB97M-V": -2.93}, "agreement": "The slab's 4 methods with dispersion agree on the sign, and span 0.47 eV, or 17% of r²SCAN+rVV10's value. RPBE, without dispersion, has the same sign as r²SCAN+rVV10."}], "states": {"about": "All of these are r²SCAN+rVV10's, unless a key names another method. An atom's number is its place in the cell, and a bonded neighbour is any atom within about 1.3 times the sum of the covalent radii, which at a saddle can be a mere contact. Energies count from the surface before the step, with any arriving gas far away. A slab's gap and edges are those of the whole thin slab at its k-points, surface states and underside included, so they aren't the material's own. Those points omit Γ, so they can overstate even the slab's gap, and serve only to compare states. Where a molecule has no bound empty level, its LUMO is a state of its box. The dipole is the whole cell's, and is positive where its positive end is on top.", "in_order": [{"state": "the surface before the step", "is": "a minimum", "bonded_neighbours_Å": {"Ga2": "N6 1.81, N22 1.90, N23 1.90", "N6": "Ga2 1.81, Ga26 1.88, Ga27 1.88"}, "bader_charges_e": {"Ga2": 1.55, "N6": -1.59}, "gap_eV": {"r²SCAN+rVV10": 2.66, "HSE06-D3(BJ)": 3.49}, "band_edges_from_the_vacuum_eV": {"r²SCAN+rVV10": {"highest_filled": -5.93, "lowest_empty": -3.26}, "HSE06-D3(BJ)": {"highest_filled": -6.32, "lowest_empty": -2.84}}, "dipole_e_Å": 0.14}, {"state": "the arriving gas", "is": "a molecule of BC₆H₁₅", "lengths_Å": {"B113–C114": 1.57}, "bonded_neighbours_Å": {"B113": "C128 1.57, C121 1.57, C114 1.57", "C114": "H119 1.09, H120 1.10, C115 1.54, B113 1.57"}, "bader_charges_e": {"B113": 2.05, "C114": -0.62}, "homo_lumo_gap_eV": {"r²SCAN+rVV10": 5.88, "HSE06-D3(BJ)": 6.75}}, {"state": "the adsorbed complex", "is": "a minimum off the path, the lowest that was found with the gas whole, which may lie at another site", "energy_eV": -1.64, "lengths_Å": {"B113–C114": 1.64, "B113–N6": 1.68, "H117–Ga2": 1.92}, "bonded_neighbours_Å": {"Ga2": "N6 1.88, N22 1.90, N23 1.90, H117 1.92", "N6": "B113 1.68, Ga2 1.88, Ga26 1.95, Ga27 1.96", "B113": "C128 1.64, C121 1.64, C114 1.64, N6 1.68", "C114": "H120 1.10, H119 1.10, C115 1.53, B113 1.64", "H117": "C115 1.13, Ga2 1.92"}, "bader_charges_e": {"Ga2": 1.62, "N6": -1.7, "B113": 2.01, "C114": -0.49, "H117": -0.14, "sum over the atoms from the gas": 0.02}, "gap_eV": {"r²SCAN+rVV10": 2.68, "HSE06-D3(BJ)": 3.54}, "dipole_e_Å": 0.26, "other_bonds_since_the_reactants": "Ga2–H117 and Ga10–H134 formed"}, {"state": "the path's start", "is": "no minimum, but the point from which DFT's free relaxation began, as the potential's search placed it", "energy_eV": -0.35, "lengths_Å": {"B113–N6": 3.99, "C114–Ga2": 4.3, "B113–C114": 1.58}}, {"state": "the path's end", "is": "a minimum", "energy_eV": -2.73, "lengths_Å": {"B113–N6": 1.47, "C114–Ga2": 1.97, "B113–C114": 3.29}, "bonded_neighbours_Å": {"Ga2": "N23 1.97, N22 1.98, N6 2.06, C114 1.97", "N6": "B113 1.47, Ga26 1.96, Ga27 1.98, Ga2 2.06", "B113": "N6 1.47, C121 1.59, C128 1.60", "C114": "H120 1.09, H119 1.09, C115 1.53, Ga2 1.97"}, "bader_charges_e": {"Ga2": 1.54, "N6": -1.89, "B113": 2.1, "C114": -0.36, "sum over the atoms from the gas": 0.34}, "gap_eV": {"r²SCAN+rVV10": 2.74, "HSE06-D3(BJ)": 3.58}, "dipole_e_Å": 0.41}]}, "structures": {"about": "Positions in Å of the reacting groups and the atoms that hold them, with the vacuum along +z. The slab is periodic in its plane, so two bonded atoms may be printed a cell apart. The minima and saddles are r²SCAN+rVV10's.", "the path's start": "Ga2 4.77 2.72 13.65; N6 4.77 4.51 13.91; N22 3.18 1.90 13.00; N23 6.35 1.90 13.00; Ga26 3.18 5.13 13.10; Ga27 6.35 5.13 13.09; B113 4.70 4.43 17.89; C114 4.27 2.91 17.91; C115 2.80 2.53 18.06; H116 2.48 2.60 19.10; H117 2.14 3.19 17.49; H118 2.60 1.50 17.74; H119 4.65 2.54 16.95; H120 4.88 2.36 18.65; C121 6.20 4.74 18.21; C122 6.76 6.13 17.92; H123 7.74 6.28 18.38; H124 6.87 6.29 16.84; H125 6.10 6.92 18.30; H126 6.27 4.55 19.30; H127 6.85 3.97 17.78; C128 3.64 5.58 17.75; C129 3.20 5.89 19.20; H130 2.45 6.69 19.25; H131 2.76 5.01 19.67; H132 4.05 6.20 19.81; H133 4.06 6.49 17.30; H134 2.77 5.29 17.15", "the path's end": "Ga2 4.77 2.52 14.08; N6 4.76 4.58 14.03; N22 3.22 1.95 12.99; N23 6.32 1.93 13.02; Ga26 3.15 5.12 13.04; Ga27 6.38 5.11 13.04; B113 4.84 5.12 15.39; C114 4.52 1.89 15.94; C115 3.04 1.93 16.33; H116 2.88 1.64 17.38; H117 2.60 2.94 16.22; H118 2.45 1.22 15.74; H119 4.89 0.87 15.98; H120 5.11 2.49 16.63; C121 6.08 4.90 16.34; C122 6.90 6.19 16.54; H123 7.60 6.10 17.37; H124 7.51 6.36 15.64; H125 6.28 7.07 16.71; H126 5.70 4.60 17.33; H127 6.76 4.11 16.01; C128 3.70 6.08 15.98; C129 3.49 6.02 17.50; H130 2.67 6.67 17.81; H131 3.23 5.00 17.80; H132 4.38 6.31 18.05; H133 3.98 7.13 15.75; H134 2.74 5.92 15.48"}, "run_times": ["relaxations with the learned potential PET-MAD and D3(BJ) (112 atoms): 22 s on 8 vCPUs (Intel Xeon).", "search for the step's paths with the learned potential PET-MAD and D3(BJ) (134 atoms): 2,946 s on 16 vCPUs (AMD EPYC).", "r²SCAN+rVV10 relaxation in our DFT code, with the learned potential PET-MAD choosing the steps, 4 runs (112 to 134 atoms): 55 to 249 s each on 16 vCPUs (AMD EPYC, Intel Xeon).", "r²SCAN+rVV10 single point in our DFT code, with a search for lower electronic states, 6 runs (112 to 134 atoms): 89 to 354 s each on 16 vCPUs (AMD EPYC, Intel Xeon).", "r²SCAN+rVV10 relaxation of a molecule in our DFT code, with the learned potential PET-MAD choosing the steps (22 atoms): 72 s on 8 vCPUs (AMD EPYC).", "r²SCAN+rVV10 single point of a molecule in our DFT code, with a search for lower electronic states (22 atoms): 29 s on 8 vCPUs (AMD EPYC).", "r²SCAN+rVV10 search for saddles and their ends in our DFT code, with the learned potential PET-MAD choosing the steps (134 atoms): 4,559 s on 16 vCPUs (Intel Xeon).", "rev-vdW-DF2 single point of a molecule in our DFT code, with a search for lower electronic states (22 atoms): 21 s on 8 vCPUs (AMD EPYC).", "RPBE single point of a molecule in our DFT code, with a search for lower electronic states (22 atoms): 11 s on 8 vCPUs (AMD EPYC).", "HSE06-D3(BJ) single point of a molecule in our DFT code, with a search for lower electronic states (22 atoms): 25 s on 8 vCPUs (AMD EPYC).", "ωB97M-V single point of a molecule in our DFT code, with a search for lower electronic states (22 atoms): 162 s on 8 vCPUs (Intel Xeon).", "rev-vdW-DF2 single point in our DFT code, with a search for lower electronic states (112 atoms): 70 s on 16 vCPUs (AMD EPYC).", "RPBE single point in our DFT code, with a search for lower electronic states (112 atoms): 53 s on 16 vCPUs (AMD EPYC).", "HSE06-D3(BJ) single point in our DFT code, with a search for lower electronic states (112 atoms): 26 s on one H200.", "ωB97M-V single point in our DFT code, with a search for lower electronic states (112 atoms): 59 s on one H200.", "rev-vdW-DF2 single points on 2 structures in our DFT code, with a search for lower electronic states (134 atoms): 203 s on 16 vCPUs (AMD EPYC).", "RPBE single points on 2 structures in our DFT code, with a search for lower electronic states (134 atoms): 234 s on 16 vCPUs (AMD EPYC).", "HSE06-D3(BJ) single points on 2 structures in our DFT code, with a search for lower electronic states (134 atoms): 86 s on one H100.", "ωB97M-V single points on 2 structures in our DFT code, with a search for lower electronic states (134 atoms): 147 s on one H100.", "r²SCAN+rVV10 force constants by finite differences in our DFT code, 3 runs (112 to 134 atoms): 382 to 3,391 s each on 16 vCPUs (AMD EPYC, Intel Xeon).", "r²SCAN+rVV10 force constants by finite differences in our DFT code (22 atoms): 412 s on 8 vCPUs (AMD EPYC)."]}